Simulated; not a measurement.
{"material": "amorphous Si₁O₁.₄₅N₀.₃₆ on GaN", "family": "amorphous insulators on GaN and silicon carbide", "design": {"channel": "GaN", "host": "Si", "guest": null, "share": 0.3, "nitrogen": 0.2}, "what": "one cell of amorphous Si₁O₁.₄₅N₀.₃₆", "formula": "N16O62Si43", "method": "Quenched from the melt with the learned potential PET-MAD, which also gave the vibrations, and relaxed with its cell in r²SCAN (our DFT code). The gap with vibrations is from one snapshot, so its difference from the gap at rest is noisy. A gap is at Γ. It passes over one filled level for every 20 anions, and up to as many empty ones that are spread over fewer than ten atoms. The optical permittivity is from r²SCAN in VASP.", "check_against_measurements": {"summary": "Barriers for holes were compared with 18 photoemission values from three groups, mostly of simple oxides on GaN. A change of insulator within one group's values was 0.63 eV off, against 1.03 eV for predicting no change, but among the metal oxides alone it was hardly better than predicting no change. Barriers for electrons failed the same check (1.6 eV off, no better than no change), and oxynitrides, the interface's own dipole and the other properties are unchecked.", "properties": {"barrier for holes": {"bar": "missed, with an error in a change of 0.63 eV, where 0.5 was allowed and predicting no change gives 1.03", "least_change_taken_as_resolved": "0.65 eV"}}, "failed": {"barrier for electrons": "an error in a change of 1.63 eV, against a bar of 0.50 and 1.60 for predicting no change"}}, "known_limit": "Against 12 measured cases on GaN and SiC, ten of this method's conduction edges were within about 0.8 eV, as often high as low. MgO's was about 3 eV too low, and that of an oxide of Al and Ti 1.5 eV too high. So a change in the barrier for electrons between insulators was no better than predicting none.", "caveats": ["By our own rule, a cell is partly crystallised if its cations' strongest Bragg peak is over half a perfect crystal's. Glassy ones have 0.15 to 0.4 of it, and some lie between.", "The hybrid's gaps of these glasses can miss those of real films by about 2 eV either way. Silica's is 9.9 eV against a measured 8.9 (Afanas'ev and Stesmans, 2000), and MgO's barriers on GaN are 2.3 eV for holes and 0.1 for electrons, against a measured 1.2 and 2.8 (Supardan and colleagues, 2019)."], "quench_ps": 13.8, "partly_crystallised": false, "density_g_cm3": 2.198, "optical_permittivity_zz": 2.362, "gap_ev": {"r2scan": 5.147, "hse06": 6.133, "dielectric_dependent_pbe0": 8.507, "dielectric_dependent_pbe0_with_vibrations": 8.007}, "cations": {"Si": {"anions_around": 3.977, "median_bond_angstrom": 1.637}}, "largest_force_left_ev_angstrom": 0.027, "structure_from_learned_potential": {"lattice_angstrom": [[12.215, 0.0, 0.0], [0.0, 12.215, 0.0], [0.0, 0.0, 12.215]], "sites_fractional": [["N", 0.0761, 0.2126, 0.5564], ["O", 0.63, 0.4826, 0.407], ["N", 0.6596, 0.4334, 0.0536], ["O", 0.3424, 0.9325, 0.6527], ["N", 0.0108, 0.84, 0.6523], ["O", 0.7405, 0.2282, 0.9887], ["O", 0.9861, 0.2969, 0.2766], ["Si", 0.0773, 0.8145, 0.3018], ["O", 0.9088, 0.8992, 0.8389], ["O", 0.7593, 0.3833, 0.8474], ["O", 0.7272, 0.8329, 0.9196], ["N", 0.8947, 0.938, 0.0725], ["O", 0.8321, 0.4631, 0.4517], ["N", 0.3247, 0.2222, 0.5212], ["Si", 0.2157, 0.5035, 0.6396], ["N", 0.4885, 0.3452, 0.5063], ["Si", 0.598, 0.0532, 0.485], ["Si", 0.475, 0.9155, 0.6438], ["O", 0.1633, 0.8887, 0.0113], ["O", 0.2024, 0.1153, 0.3794], ["O", 0.1471, 0.3993, 0.6814], ["Si", 0.3032, 0.7109, 0.1856], ["Si", 0.312, 0.5086, 0.0496], ["Si", 0.8355, 0.0319, 0.4003], ["Si", 0.7549, 0.361, 0.9778], ["O", 0.7715, 0.7866, 0.7132], ["Si", 0.5267, 0.4079, 0.03], ["O", 0.7606, 0.5424, 0.2432], ["O", 0.825, 0.2084, 0.7319], ["Si", 0.2007, 0.165, 0.5012], ["Si", 0.9692, 0.8488, 0.518], ["Si", 0.2356, 0.9975, 0.6875], ["O", 0.2593, 0.1102, 0.7499], ["O", 0.0896, 0.284, 0.0705], ["Si", 0.8578, 0.248, 0.27], ["O", 0.4054, 0.7061, 0.2678], ["Si", 0.0216, 0.0808, 0.5795], ["O", 0.3373, 0.8044, 0.0942], ["O", 0.6655, 0.71, 0.5449], ["N", 0.7743, 0.0159, 0.0578], ["Si", 0.6343, 0.0814, 0.7224], ["O", 0.8456, 0.1609, 0.3719], ["Si", 0.8695, 0.8721, 0.1975], ["N", 0.7595, 0.3461, 0.2665], ["O", 0.1124, 0.6874, 0.7988], ["Si", 0.8316, 0.1379, 0.0279], ["O", 0.7298, 0.9993, 0.7715], ["O", 0.7549, 0.811, 0.1492], ["N", 0.9873, 0.0643, 0.7145], ["Si", 0.4366, 0.2419, 0.4243], ["Si", 0.2339, 0.6409, 0.8437], ["O", 0.3929, 0.2843, 0.3064], ["Si", 0.7833, 0.7134, 0.6018], ["Si", 0.9348, 0.1699, 0.7956], ["O", 0.5183, 0.9533, 0.5241], ["O", 0.3196, 0.9846, 0.9057], ["O", 0.4635, 0.7322, 0.4688], ["O", 0.2302, 0.1945, 0.9389], ["Si", 0.3916, 0.6576, 0.3883], ["O", 0.3155, 0.4449, 0.5778], ["O", 0.5038, 0.7864, 0.6653], ["Si", 0.3814, 0.3315, 0.5965], ["Si", 0.3734, 0.295, 0.1746], ["O", 0.8278, 0.5893, 0.6259], ["O", 0.0913, 0.1216, 0.1961], ["N", 0.0668, 0.775, 0.4397], ["O", 0.5163, 0.3599, 0.9055], ["Si", 0.2369, 0.8811, 0.9013], ["Si", 0.7789, 0.88, 0.8058], ["O", 0.7362, 0.3851, 0.6389], ["O", 0.856, 0.7809, 0.5124], ["O", 0.9474, 0.3995, 0.6144], ["O", 0.2898, 0.7615, 0.8716], ["O", 0.1634, 0.0341, 0.5756], ["Si", 0.0024, 0.9349, 0.7556], ["O", 0.274, 0.5752, 0.7357], ["O", 0.2539, 0.9894, 0.1946], ["Si", 0.0454, 0.321, 0.6527], ["O", 0.4341, 0.1625, 0.8766], ["Si", 0.7465, 0.4596, 0.3511], ["O", 0.0849, 0.9473, 0.3157], ["O", 0.4446, 0.5137, 0.0327], ["Si", 0.125, 0.7817, 0.706], ["O", 0.5207, 0.1384, 0.416], ["O", 0.211, 0.7617, 0.6092], ["O", 0.5258, 0.0018, 0.7324], ["Si", 0.2188, 0.2615, 0.0536], ["N", 0.6189, 0.2165, 0.7695], ["Si", 0.7695, 0.881, 0.0351], ["O", 0.6508, 0.1074, 0.5937], ["N", 0.888, 0.1877, 0.144], ["Si", 0.23, 0.8778, 0.1285], ["O", 0.4922, 0.3148, 0.1205], ["Si", 0.538, 0.6954, 0.5713], ["O", 0.137, 0.5767, 0.5592], ["O", 0.5221, 0.5621, 0.5828], ["N", 0.9419, 0.9944, 0.4978], ["O", 0.2627, 0.6712, 0.4167], ["N", 0.2868, 0.3787, 0.0906], ["O", 0.0209, 0.2672, 0.7719], ["O", 0.8526, 0.4079, 0.0607], ["O", 0.2963, 0.1907, 0.1403], ["Si", 0.7312, 0.3023, 0.7447], ["Si", 0.4963, 0.2641, 0.8179], ["Si", 0.7589, 0.44, 0.1553], ["Si", 0.166, 0.6945, 0.5006], ["O", 0.2442, 0.5559, 0.943], ["Si", 0.0192, 0.2272, 0.1664], ["O", 0.9647, 0.7872, 0.235], ["N", 0.1533, 0.9086, 0.779], ["Si", 0.3123, 0.1151, 0.8737], ["O", 0.919, 0.1364, 0.9216], ["O", 0.4262, 0.5309, 0.3938], ["O", 0.8551, 0.9527, 0.2991], ["Si", 0.1616, 0.0455, 0.273], ["Si", 0.5183, 0.4784, 0.4752], ["O", 0.4129, 0.3081, 0.7223], ["N", 0.1851, 0.7801, 0.2216], ["Si", 0.8337, 0.4611, 0.5845], ["O", 0.2752, 0.5898, 0.1464], ["O", 0.7064, 0.0082, 0.4252]]}, "structure_after_r2scan": {"lattice_angstrom": [[12.546, 0.184, -0.175], [0.184, 11.881, 0.03], [-0.175, 0.03, 12.291]], "sites_fractional": [["N", 0.0863, 0.217, 0.5603], ["O", 0.6267, 0.4567, 0.4049], ["N", 0.6482, 0.4301, 0.058], ["O", 0.3597, 0.9221, 0.6821], ["N", 0.0179, 0.8435, 0.644], ["O", 0.7484, 0.2348, 0.9778], ["O", 0.9817, 0.2898, 0.2767], ["Si", 0.0755, 0.8111, 0.2997], ["O", 0.9237, 0.8994, 0.8279], ["O", 0.7353, 0.4048, 0.848], ["O", 0.7487, 0.8319, 0.9053], ["N", 0.8999, 0.938, 0.0774], ["O", 0.8255, 0.4627, 0.452], ["N", 0.3219, 0.2193, 0.5183], ["Si", 0.216, 0.5028, 0.6476], ["N", 0.4816, 0.3387, 0.5092], ["Si", 0.5934, 0.048, 0.4895], ["Si", 0.4865, 0.9104, 0.6595], ["O", 0.1617, 0.8941, 0.0095], ["O", 0.1921, 0.1172, 0.3803], ["O", 0.1479, 0.4019, 0.6908], ["Si", 0.3023, 0.7128, 0.1969], ["Si", 0.3113, 0.5108, 0.0572], ["Si", 0.8205, 0.0161, 0.392], ["Si", 0.7446, 0.3721, 0.9758], ["O", 0.7825, 0.7963, 0.6987], ["Si", 0.5195, 0.4033, 0.0324], ["O", 0.7418, 0.5459, 0.248], ["O", 0.8211, 0.223, 0.7537], ["Si", 0.1975, 0.1547, 0.509], ["Si", 0.9688, 0.8479, 0.5119], ["Si", 0.251, 0.9971, 0.6869], ["O", 0.2672, 0.1136, 0.7513], ["O", 0.0924, 0.2933, 0.0737], ["Si", 0.8583, 0.2408, 0.2578], ["O", 0.3994, 0.7189, 0.2839], ["Si", 0.9431, 0.1246, 0.5602], ["O", 0.3305, 0.8039, 0.1018], ["O", 0.6698, 0.7125, 0.539], ["N", 0.7855, 0.0163, 0.0484], ["Si", 0.6397, 0.0855, 0.723], ["O", 0.8311, 0.1405, 0.3398], ["Si", 0.868, 0.8583, 0.1941], ["N", 0.764, 0.3454, 0.26], ["O", 0.1182, 0.6921, 0.7967], ["Si", 0.8409, 0.1409, 0.016], ["O", 0.7426, 0.0086, 0.7685], ["O", 0.7674, 0.796, 0.1268], ["N", 0.9725, 0.0737, 0.7009], ["Si", 0.4277, 0.2355, 0.4265], ["Si", 0.2344, 0.6432, 0.8484], ["O", 0.3913, 0.2809, 0.3052], ["Si", 0.7885, 0.7139, 0.5933], ["Si", 0.9371, 0.1753, 0.793], ["O", 0.5199, 0.949, 0.5381], ["O", 0.3159, 0.9895, 0.9165], ["O", 0.4606, 0.7317, 0.4854], ["O", 0.2327, 0.2056, 0.9369], ["Si", 0.3913, 0.6605, 0.4007], ["O", 0.3119, 0.4471, 0.581], ["O", 0.524, 0.7776, 0.677], ["Si", 0.3765, 0.3276, 0.5946], ["Si", 0.3727, 0.2883, 0.1744], ["O", 0.8277, 0.5872, 0.6277], ["O", 0.0944, 0.1226, 0.1875], ["N", 0.0696, 0.7734, 0.4365], ["O", 0.5102, 0.3612, 0.9069], ["Si", 0.2341, 0.8877, 0.9016], ["Si", 0.7969, 0.8852, 0.7951], ["O", 0.7381, 0.3873, 0.6379], ["O", 0.8656, 0.7672, 0.5052], ["O", 0.9509, 0.4012, 0.6146], ["O", 0.2894, 0.7642, 0.8772], ["O", 0.2038, 0.0263, 0.5684], ["Si", 0.0062, 0.9459, 0.7401], ["O", 0.2764, 0.5708, 0.7463], ["O", 0.2473, 0.9856, 0.2042], ["Si", 0.0528, 0.3194, 0.6524], ["O", 0.4348, 0.1627, 0.8791], ["Si", 0.7415, 0.453, 0.3516], ["O", 0.0732, 0.9483, 0.3068], ["O", 0.439, 0.5134, 0.037], ["Si", 0.1302, 0.7875, 0.7026], ["O", 0.5125, 0.1297, 0.4163], ["O", 0.2157, 0.7671, 0.6094], ["O", 0.5418, 0.9996, 0.7426], ["Si", 0.2178, 0.2633, 0.0552], ["N", 0.6171, 0.2226, 0.7701], ["Si", 0.7853, 0.878, 0.022], ["O", 0.6454, 0.1101, 0.5941], ["N", 0.8948, 0.195, 0.13], ["Si", 0.2226, 0.8786, 0.1292], ["O", 0.4869, 0.306, 0.1198], ["Si", 0.5497, 0.6916, 0.5761], ["O", 0.1387, 0.5813, 0.5668], ["O", 0.5398, 0.5539, 0.5836], ["N", 0.9252, 0.9869, 0.4865], ["O", 0.2652, 0.6672, 0.4249], ["N", 0.2867, 0.3784, 0.0946], ["O", 0.0217, 0.2716, 0.773], ["O", 0.8367, 0.428, 0.0581], ["O", 0.2973, 0.1842, 0.1374], ["Si", 0.7244, 0.3131, 0.749], ["Si", 0.4946, 0.264, 0.8179], ["Si", 0.7482, 0.4459, 0.1558], ["Si", 0.1693, 0.6966, 0.5032], ["O", 0.24, 0.563, 0.9541], ["Si", 0.0206, 0.2315, 0.1625], ["O", 0.967, 0.7759, 0.2326], ["N", 0.1594, 0.9161, 0.7743], ["Si", 0.3142, 0.1209, 0.8755], ["O", 0.93, 0.1358, 0.9191], ["O", 0.4335, 0.5321, 0.3985], ["O", 0.8271, 0.9231, 0.2977], ["Si", 0.1547, 0.0459, 0.2766], ["Si", 0.5231, 0.4687, 0.4778], ["O", 0.4117, 0.3078, 0.7211], ["N", 0.1804, 0.7771, 0.2204], ["Si", 0.836, 0.4571, 0.5847], ["O", 0.2866, 0.5858, 0.162], ["O", 0.6961, 0.0031, 0.4261]]}, "run_times": ["r²SCAN and HSE06 on the channel's crystal in our DFT code (4 atoms): 11 s on 16 vCPUs (Intel Xeon).", "melt, quench and vibrations of the glass with PET-MAD, 6 runs (121 atoms): 1,526 to 1,768 s each on 4 vCPUs (Intel Xeon).", "r²SCAN relaxation of the glass in our DFT code, 6 runs (121 atoms): 119 to 493 s each on 16 vCPUs (AMD EPYC, Intel Xeon).", "levels of the glass in our DFT code, once with HSE06 and twice with dielectric-dependent PBE0, 6 runs (121 atoms): 172 to 542 s each on 16 vCPUs (AMD EPYC, Intel Xeon).", "melt and quench of the insulator on the channel with PET-MAD, 10 runs (303 atoms): 851 to 1,720 s each on 16 vCPUs (AMD EPYC, Intel Xeon).", "r²SCAN relaxation of the stack in our DFT code, 10 runs (393 atoms): 358 to 1,155 s each on 16 vCPUs (AMD EPYC, Intel Xeon)."]}